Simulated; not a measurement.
{"formula": "GdCo3Ga2", "space_group": "P6/mmm", "property": "Mössbauer parameters", "of": {"nucleus": "155Gd"}, "method": {"name": "r²SCAN", "program": "dft", "known_error": "In our tests its isomer shifts missed 17 measured ones by 0.02 mm/s on average, of a range of 0.7."}, "notes": ["The parameters are for atoms at rest. Velocities are for the γ ray of 86.5 keV. The coupling is eQVzz, for the ground level's tabulated quadrupole moment Q of +1270 mb (Stone, IAEA, INDC(NDS)-0833, 2021). A site's number counts its element's sites in the structure's order.", "The isomer shift is against a source in SmPd₃, from the density at the nucleus by a straight line that is fitted to the measured shifts of 17 sites. Thirteen of those sites are in closely related silicides, and none is in an oxide. In our tests on three metals, Vzz was 0.4 to 1.6 times the measured one.", "Spin–orbit coupling is left out, which can move the gradients at and beside Gd. In our tests it moved some heavy elements' by next to nothing, and Bi's in Bi₂Se₃ by over half.", "The gradients are those of the magnetic state, whose order, uneven filling of the orbitals or slight distortion can give a site a gradient or an asymmetry that the structure's symmetry forbids.", "The remaining notes are on the crystal's structure and ground state.", "r²SCAN puts the magnetic metals Cr, Fe and Co too low in energy beside many of their compounds, so one that has been made can seem unstable, most of all where that element is among its competing phases.", "A non-collinear magnetic order, of which none was calculated, may be lower.", "r²SCAN can give a metal moments that are too large, or that the real one lacks, and can choose the wrong order."], "caution": "The crystal's structure or ground state is in some doubt; see the notes after the results.", "structure": {"cell": {"a": 8.815, "c": 4}, "sites": [["Gd", "1a", 0, 0, 0], ["Gd", "2d", "1/3", "2/3", 0.5], ["Co", "3f", 0.5, 0, 0], ["Co", "6l", 0.1849, 0.3698, 0], ["Ga", "6k", 0.3077, 0, 0.5]], "relaxed_in": "r²SCAN", "starting_structure": "a calculated one from the Open Quantum Materials Database"}, "values": {"sites": {"Gd1": {"isomer_shift_mm_per_s": 0.27, "quadrupole_coupling_mm_per_s": 10.86, "Vzz_1e21_V_per_m2": 24.7, "asymmetry": 0, "Vzz_axis": "along c"}, "Gd2": {"isomer_shift_mm_per_s": 0.32, "quadrupole_coupling_mm_per_s": -2.41, "Vzz_1e21_V_per_m2": -5.48, "asymmetry": 0, "Vzz_axis": "along c"}}, "mean_isomer_shift_mm_per_s": 0.3}, "ground_state": {"method": "r²SCAN", "program": "dft", "energy_above_hull_meV_per_atom": 81, "magnetic_order": "ferrimagnetic", "kind_of_order_is_decided_in_this_method": false}, "notes_on_the_results": {"notes": ["No hyperfine field is given, since in our tests at Eu and Gd its contact part was 3 to 8 times the whole measured field.", "The remaining notes are on the crystal's structure and ground state.", "Another structure of this formula, one built by analogy with a form of TbCo₃Ga₂, in space group P-62m, lies 17 meV per atom below the crystal.", "The magnetic order is undecided, since the lowest states are too close to rank with confidence."]}, "run_times": {"this_property": ["r²SCAN single point with electric field gradients, 2 runs (18 atoms, spin-polarised): 75 s (468 k-points) and 2.2 min (1,024 k-points) on 16 vCPUs (AMD EPYC)."]}}